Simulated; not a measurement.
{"formula": "Cs6Fe2O5", "space_group": "Cm", "property": "Bader charges", "method": {"name": "r²SCAN+U+rVV10 (U = 2.5 eV on Fe), with Bader's analysis of the density", "program": "our DFT code", "known_error": "In our tests on over 100 crystals, our DFT code's and VASP's mean charges of an element differed by 0.01 e in the median, and by about 0.3 e at most, in perchlorates, where our DFT code's match a calculation with all the electrons."}, "notes": ["A Bader charge is not an oxidation state: in a salt it's usually smaller, and in an alloy it also counts how the atoms share the space.", "Our own script averages the atoms' charges, and gives any maximum of the density on a bond between two like atoms of a non-metal or metalloid to those atoms.", "The remaining notes are on the crystal's structure and ground state.", "In our tests on oxides, the gap in r²SCAN with a U missed measured ones by 0.5 eV on average, and was about as often too wide as too narrow.", "r²SCAN+U+rVV10 can choose the wrong magnetic order, or give one to a crystal that really has none."], "caution": "The crystal's structure or ground state is in some doubt; see the notes after the results.", "structure": {"cell": {"a": 7.396, "b": 12.218, "c": 7.252, "beta": 95.34}, "sites": [["Cs", "2a", 0, 0, 0], ["Cs", "2a", 0.2986, 0, 0.6287], ["Cs", "4b", 0.1455, 0.2553, 0.3178], ["Cs", "4b", 0.1452, 0.2885, 0.8156], ["Fe", "2a", 0.445, 0, 0.143], ["Fe", "2a", 0.8347, 0, 0.5083], ["O", "2a", 0.6077, 0, 0.362], ["O", "4b", 0.3504, 0.1307, 0.0418], ["O", "4b", 0.4441, 0.3687, 0.5887]], "relaxed_in": "r²SCAN+U+rVV10 (U = 2.5 eV on Fe)", "starting_structure": "a calculated one from the Materials Project"}, "values": {"mean_charges_e": {"Cs": 0.77, "Fe": 1.14, "O": -1.38}, "mean_basin_volumes_Å3": {"Cs": 33.8, "Fe": 17.2, "O": 17.8}}, "ground_state": {"method": "r²SCAN+U+rVV10", "program": "our DFT code", "energy_above_hull_meV_per_atom": 0, "magnetic_order": "antiferromagnetic"}, "notes_on_the_results": {"notes": ["The remaining notes are on the crystal's structure and ground state.", "The lowest calculated mixture of competing phases rests on the fitted energy of Fe, with which that metal's compounds are usually off by 0.1 eV for each of its atoms, and seldom by over 0.3. Alloys and other metal-rich compounds of Fe are left out in r²SCAN+U+rVV10, and one of them might lower the mixture."]}, "run_times": {"this_property": ["Our DFT code, r²SCAN+U+rVV10 single point with Bader charges (26 atoms, 64 k-points, spin-polarised): 1.9 min on 16 vCPUs (AMD EPYC)."]}}